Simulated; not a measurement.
{"title": "First ligand exchange, on hydroxylated wurtzite ZnO(0001), with 5.6 bridging OH per nm²: AlCl₃ monomer binds at O–H and loses Cl as HCl", "sort": "first ligand exchange", "process": "Steps of this sort occur in a precursor's half-cycle of atomic layer deposition. These molecules and this surface are one of many combinations that were calculated for comparison, and need not be a working process.", "equation": "O–H* + AlCl₃ → O–AlCl₂* + HCl", "notation": "A star marks what is bound to the surface. AlCl₃ arrives as a monomer. Such compounds can form dimers or chains, and the energies leave out what it takes to part those.", "surface": "hydroxylated wurtzite ZnO(0001), with 5.6 bridging OH per nm²", "molecules": ["AlCl₃, aluminium trichloride", "HCl, hydrogen chloride"], "series": [{"series": "on several surfaces: AlCl₃ monomer binds at X–H and loses Cl as HCl", "what_changes": "the surface", "here": "hydroxylated wurtzite ZnO(0001), with 5.6 bridging OH per nm²"}, {"series": "on hydroxylated wurtzite ZnO(0001), with 5.6 bridging OH per nm²: MCl₃ binds at O–H and loses Cl as HCl", "what_changes": "the central atom M", "here": "Al (monomer)"}, {"series": "on hydroxylated wurtzite ZnO(0001), with 5.6 bridging OH per nm²: AlL₃ binds at O–H and loses L as HL", "what_changes": "the ligand L", "here": "Cl (monomer)"}], "method": {"slab": "The slab was cut from the bulk crystal, with 4 bilayers, of which the lowest 2 are held. It has one OH for every two top Zn, at places that were sought with the learned potential PET-MAD and ranked in r²SCAN+rVV10. Its back has H on half of the O, which fills its bands. The cell has r²SCAN+rVV10's own lattice constants. The slab is undoped, so the field of the crystal's spontaneous polarisation isn't screened by carriers. For this record DFT relaxed all but the 54 held atoms of the slab's 114 (Zn₄₈H₁₂O₅₄), in a periodic cell of 11.17 by 11.17 Å at 120° (1.08 nm²) that is 27.5 Å high.", "dft": "Plane-wave PAW DFT in our DFT code, with a cutoff of 540 eV (around which the plane waves fade out), the Γ point alone, Gaussian smearing of 0.01 eV and a dipole correction. Each gas is one molecule in a box, at the same cutoff. Structures were converged on r²SCAN+rVV10's own forces, to 0.03 eV/Å unless a doubt says otherwise, by our optimiser, in which a learned potential only chooses the next point. Each energy is then a single point with a search for lower electronic states, magnetic ones included. The values in HSE06-D3(BJ), rev-vdW-DF2, RPBE and ωB97M-V are such single points on r²SCAN+rVV10's structures, and not those methods' own minima or saddles. RPBE has no dispersion term, so can put a state that dispersion binds, as it does a large adsorbed molecule, far too high.", "search": "Paths were searched with the potential PET-MAD (PET-MAD-S 1.6, learned from r²SCAN without spin), with D3(BJ) added. From 16 choices of reacting atoms it relaxed 203 poses with the bonds half made, tried to climb from 38 of them to saddles, and drove the bonds from 20 other starts, and found 5 paths, repeats included. The choices were of these sorts: at an OH bonded to three Zn, with that group's own hydrogen; at an OH bonded to three Zn, with the proton of a neighbour, an OH bonded to three Zn; at an O atom bonded to four Zn, with the proton of a neighbour, an OH bonded to three Zn; at an OH bonded to three Zn, with that group's own hydrogen, from a start that also touches an O atom bonded to four Zn; at an OH bonded to three Zn, with that group's own hydrogen, from a start that also touches an OH bonded to three Zn. A second learned potential made 149 further searches for saddles and relaxed 200 poses of the adsorbed gas. 5 of the lowest paths were then tried in DFT. The record gives one that runs downhill from the gas if there is one, and otherwise the lowest, preferring those without side reactions. Each saddle has a negative curvature in DFT, and was followed down on both sides. A lower path, or another reaction altogether, may exist. Any barrier between the gas and the path's start wasn't searched for in DFT.", "zero_point_terms": "They are harmonic, from the vibrations of 13 atoms at and around the reacting bonds, with all the others held. Each is for r²SCAN+rVV10's own states, and needn't suit a method whose value is between others.", "warnings": "The optimiser's points go through the program's interface for dynamics, which can warn of a trajectory's energy whenever the search jumps to an unrelated structure. A real change of electronic state at a given structure shows against its single point, and is then listed as a doubt."}, "known_errors": ["This sort of step missed our check against measurements. Against 4 measured apparent activation energies, of silanes with silica's OH and of water with Al–CH₃, with zero-point terms added, r²SCAN+rVV10 was off by 0.27 eV on average (31% of their mean size), and too low in 2. On the same structures the error was 0.26 eV (30%) in HSE06-D3(BJ), 0.28 eV (33%) in rev-vdW-DF2, 0.48 eV (56%) in RPBE. Of 5 differences over 0.3 eV between those cases, r²SCAN+rVV10 had the right sign in 3, and was off by 0.45 eV (55%) on average. One reference was measured in supercritical CO₂, and one is our slope through two measured rates. No barrier of a metal precursor, or on a nitride, was checked. As a rough test of energies, one molecule's ligand exchanges in r²SCAN+rVV10 released this share of a whole cycle's measured heat, which includes the film's condensation: 72% for Al₂O₃.", "In 97 random steps of this kind, searched with one potential, a second search with twice the tries found a path more than 0.1 eV lower, or one with no barrier, in 16, where barriers averaged 0.9 eV. Three slower ones hadn't ended, and neither search can find a mechanism that wasn't among its routes.", "On our structures, mostly of non-metals, VASP's single points repeated 133 of r²SCAN+rVV10's barriers to 0.008 eV on average (1% of their mean size), and 159 reaction energies to 0.012 eV (1%). A finer k-mesh moved such values by under 0.01 eV on average (under 1%), and by 0.17 eV at most.", "Energies are electronic ones, extrapolated to no smearing, with no zero-point, thermal or entropy terms and no spin–orbit coupling. They hold for this slab and coverage, and the slab's size wasn't varied for this case."], "doubts": ["Some of these results are doubtful; see the notes after them."], "reacting_bonds": {"site_and_mechanism": "at an OH bonded to three Zn, with the proton of a neighbour, an OH bonded to three Zn", "bonds_to_form": ["H109–Cl116", "Al115–O106"], "bonds_to_break": ["O103–H109"], "bonds_free_to_break_or_stay": ["Al115–Cl116"]}, "outcome": "4 saddles were found on the path.", "values": [{"quantity": "barrier", "definition": "The energy of saddle 3 less that of intermediate 3. It's the path's largest rise from a minimum to a later saddle.", "eV": {"r²SCAN+rVV10": 2.23, "HSE06-D3(BJ)": 2.39, "rev-vdW-DF2": 2.11, "RPBE": 2.08, "ωB97M-V": 2.2}, "agreement": "The slab's 4 methods with dispersion span 0.28 eV, or 13% of r²SCAN+rVV10's value.", "zero_point_term_to_add_eV": {"r²SCAN+rVV10": -0.14}}, {"quantity": "saddle's energy from the gas", "definition": "The energy of saddle 3 less that of the reactants apart. It's negative where the saddle lies below the gas's level.", "eV": null}, {"quantity": "reverse barrier, out of an earlier well", "definition": "The energy of saddle 2 less that of intermediate 3. It's the largest such rise on the way back from the path's end. Intermediate 3 comes before the step's own change is complete, and from the path's end back to it the largest rise is only 0.48 eV in r²SCAN+rVV10.", "eV": {"r²SCAN+rVV10": 1.68, "HSE06-D3(BJ)": 1.77, "rev-vdW-DF2": 1.57, "RPBE": 1.55, "ωB97M-V": 1.69}, "agreement": "The slab's 4 methods with dispersion span 0.20 eV, or 12% of r²SCAN+rVV10's value.", "zero_point_term_to_add_eV": {"r²SCAN+rVV10": -0.04}}, {"quantity": "adsorption energy", "definition": "The energy of the adsorbed complex less that of the reactants apart. It's negative where the gas binds. The value includes a change of the surface's own, in which Zn102–O106 parted. Only places near the reacting sites were searched.", "eV": {"r²SCAN+rVV10": -3.76, "HSE06-D3(BJ)": -3.95, "rev-vdW-DF2": -3.29, "RPBE": -2.17, "ωB97M-V": -3.78}, "agreement": "The slab's 4 methods with dispersion agree on the sign, and span 0.66 eV, or 18% of r²SCAN+rVV10's value. RPBE, without dispersion, has the same sign as r²SCAN+rVV10.", "zero_point_term_to_add_eV": {"r²SCAN+rVV10": 0.1}}, {"quantity": "reaction energy", "definition": "The energy of the products apart less that of the reactants apart. It's negative where the step releases energy. The surface after was relaxed from this path's end, and may not be in its lowest form.", "eV": {"r²SCAN+rVV10": -2.2, "HSE06-D3(BJ)": -2.4, "rev-vdW-DF2": -2.05, "RPBE": -1.57, "ωB97M-V": -2.23}, "agreement": "The slab's 4 methods with dispersion agree on the sign, and span 0.35 eV, or 16% of r²SCAN+rVV10's value. RPBE, without dispersion, has the same sign as r²SCAN+rVV10.", "zero_point_term_to_add_eV": {"r²SCAN+rVV10": -0.05}}, {"quantity": "reaction energy to the lowest product found", "definition": "The same equation's energy, to the lowest product of a separate search over sites and conformers, which a learned potential proposed and DFT relaxed. No path to that product was calculated. This case's series take this value. Its route or site, before it relaxed: at an OH bonded to three Zn, with the proton of a neighbour, an OH bonded to three Zn. In it O103 is bonded to Al115, Zn97 and Zn95; O106 is bonded to H112, Al115 and Zn92; Al115 is bonded to O103, O106, Cl118 and Cl116. It's the lower of the two in r²SCAN+rVV10, but in RPBE the product of the plain reaction energy lies lower.", "eV": {"r²SCAN+rVV10": -2.29, "HSE06-D3(BJ)": -2.44, "rev-vdW-DF2": -2.06, "RPBE": -1.51, "ωB97M-V": -2.3}, "agreement": "The slab's 4 methods with dispersion agree on the sign, and span 0.38 eV, or 17% of r²SCAN+rVV10's value. RPBE, without dispersion, has the same sign as r²SCAN+rVV10."}, {"quantity": "reaction energy before anything leaves", "definition": "The energy of the path's end less that of the reactants apart.", "eV": {"r²SCAN+rVV10": -2.67, "HSE06-D3(BJ)": -2.9, "rev-vdW-DF2": -2.51, "RPBE": -1.77, "ωB97M-V": -2.63}, "agreement": "The slab's 4 methods with dispersion agree on the sign, and span 0.39 eV, or 15% of r²SCAN+rVV10's value. RPBE, without dispersion, has the same sign as r²SCAN+rVV10.", "zero_point_term_to_add_eV": {"r²SCAN+rVV10": -0.01}}, {"quantity": "desorption energy of what leaves", "definition": "The energy of the products apart less that of the path's end. It includes the surface's relaxation afterwards, and no barrier to it was searched for.", "eV": {"r²SCAN+rVV10": 0.48, "HSE06-D3(BJ)": 0.5, "rev-vdW-DF2": 0.45, "RPBE": 0.2, "ωB97M-V": 0.4}, "agreement": "The slab's 4 methods with dispersion agree on the sign, and span 0.10 eV, or 21% of r²SCAN+rVV10's value. RPBE, without dispersion, has the same sign as r²SCAN+rVV10.", "zero_point_term_to_add_eV": {"r²SCAN+rVV10": -0.05}}], "rate_constants": {"about": "log₁₀ of rates in s⁻¹ over one saddle at one site, by harmonic transition-state theory. Each takes its method's energies, and r²SCAN+rVV10's quantum vibrations of the atoms that the zero-point terms cover, with those under 50 cm⁻¹ raised to that. The spread is that of the methods with dispersion. It isn't the whole error, since tunnelling, other paths, anharmonic motion and the other atoms' entropy are left out. None is given where a barrier is too low for the theory, or from a molecule that the method binds by under 3kT. They haven't been checked against measurements, and aren't rates of growth or etching.", "tables": [{"of": "From intermediate 3 over saddle 3.", "rates": [{"celsius": 100, "log10_per_second": {"r²SCAN+rVV10": -15.1, "HSE06-D3(BJ)": -17.2, "rev-vdW-DF2": -13.5, "RPBE": -13.1, "ωB97M-V": -14.7}, "spread_in_decades": 3.7}, {"celsius": 200, "log10_per_second": {"r²SCAN+rVV10": -9.0, "HSE06-D3(BJ)": -10.6, "rev-vdW-DF2": -7.7, "RPBE": -7.4, "ωB97M-V": -8.6}, "spread_in_decades": 2.9}, {"celsius": 300, "log10_per_second": {"r²SCAN+rVV10": -5.0, "HSE06-D3(BJ)": -6.3, "rev-vdW-DF2": -3.9, "RPBE": -3.6, "ωB97M-V": -4.7}, "spread_in_decades": 2.4}, {"celsius": 400, "log10_per_second": {"r²SCAN+rVV10": -2.1, "HSE06-D3(BJ)": -3.3, "rev-vdW-DF2": -1.2, "RPBE": -1.0, "ωB97M-V": -1.9}, "spread_in_decades": 2.1}]}, {"of": "Backwards from intermediate 3 over saddle 2.", "rates": [{"celsius": 100, "log10_per_second": {"r²SCAN+rVV10": -10.1, "HSE06-D3(BJ)": -11.2, "rev-vdW-DF2": -8.6, "RPBE": -8.2, "ωB97M-V": -10.2}, "spread_in_decades": 2.6}, {"celsius": 200, "log10_per_second": {"r²SCAN+rVV10": -5.3, "HSE06-D3(BJ)": -6.2, "rev-vdW-DF2": -4.1, "RPBE": -3.8, "ωB97M-V": -5.4}, "spread_in_decades": 2.1}, {"celsius": 300, "log10_per_second": {"r²SCAN+rVV10": -2.2, "HSE06-D3(BJ)": -2.9, "rev-vdW-DF2": -1.2, "RPBE": -1.0, "ωB97M-V": -2.3}, "spread_in_decades": 1.7}, {"celsius": 400, "log10_per_second": {"r²SCAN+rVV10": 0.0, "HSE06-D3(BJ)": -0.6, "rev-vdW-DF2": 0.8, "RPBE": 1.1, "ωB97M-V": -0.1}, "spread_in_decades": 1.4}]}]}, "notes": ["Where two minima follow each other on the path, the saddle between them wasn't located. They can differ in conformation or in bonding."], "states": {"about": "All of these are r²SCAN+rVV10's, unless a key names another method. An atom's number is its place in the cell, and a bonded neighbour is any atom within about 1.3 times the sum of the covalent radii, which at a saddle can be a mere contact. Energies count from the surface before the step, with any arriving gas far away. An imaginary wavenumber is from DFT's curvature along a direction that the optimiser's model gave, so its size is a lower limit. Stiff vibrations are the harmonic ones above 1300 cm⁻¹, of the atoms around the reacting bonds alone. A slab's gap and edges are those of the whole thin slab at its k-points, surface states and underside included, so they aren't the material's own. Where a molecule has no bound empty level, its LUMO is a state of its box. The dipole is the whole cell's, and is positive where its positive end is on top.", "in_order": [{"state": "the surface before the step", "is": "a minimum", "lengths_Å": {"O103–H109": 0.96}, "stiff_vibrations_per_cm": [3830, 3832], "bonded_neighbours_Å": {"O103": "H109 0.96, Zn97 2.09, Zn92 2.20, Zn95 2.20", "O106": "H112 0.96, Zn102 2.09, Zn92 2.20, Zn94 2.21", "H109": "O103 0.96"}, "bader_charges_e": {"O103": -1.25, "O106": -1.25, "H109": 0.54}, "gap_eV": {"r²SCAN+rVV10": 1.57, "HSE06-D3(BJ)": 2.86}, "band_edges_from_the_vacuum_eV": {"r²SCAN+rVV10": {"highest_filled": -4.23, "lowest_empty": -2.67}, "HSE06-D3(BJ)": {"highest_filled": -4.99, "lowest_empty": -2.13}}, "dipole_e_Å": 0.35}, {"state": "the arriving gas", "is": "a molecule of AlCl₃", "lengths_Å": {"Al115–Cl116": 2.07}, "bonded_neighbours_Å": {"Al115": "Cl117 2.07, Cl118 2.07, Cl116 2.07", "Cl116": "Al115 2.07"}, "bader_charges_e": {"Al115": 2.44, "Cl116": -0.81}, "homo_lumo_gap_eV": {"r²SCAN+rVV10": 6.51, "HSE06-D3(BJ)": 7.14}}, {"state": "the adsorbed complex", "is": "a minimum off the path, the lowest that was found with the gas whole, which may lie at another site", "energy_eV": -3.76, "lengths_Å": {"Al115–Cl116": 2.43, "Al115–O103": 1.81, "Al115–O106": 1.84}, "stiff_vibrations_per_cm": [3750, 3833], "bonded_neighbours_Å": {"O103": "H109 0.97, Al115 1.81, Zn97 2.02", "O106": "H112 0.96, Al115 1.84, Zn92 1.99", "Al115": "O103 1.81, O106 1.84, Cl117 2.13, Cl118 2.34, Cl116 2.43", "Cl116": "Al115 2.43, Zn96 2.64"}, "bader_charges_e": {"O103": -1.38, "O106": -1.37, "Al115": 2.53, "Cl116": -0.8, "sum over the atoms from the gas": 0.12}, "gap_eV": {"r²SCAN+rVV10": 1.63, "HSE06-D3(BJ)": 2.95}, "dipole_e_Å": -0.99, "other_bonds_since_the_reactants": "Zn96–Cl116, Zn102–Cl118 and O103–Al115 formed, and Zn92–O103, Zn94–O106, Zn95–O103 and Zn102–O106 parted"}, {"state": "the path's start", "is": "a minimum", "energy_eV": -3.37, "lengths_Å": {"H109–Cl116": 4.39, "Al115–O106": 1.74, "O103–H109": 0.96, "Al115–Cl116": 2.11}, "other_bonds_since_the_reactants": "Zn92–Cl118 formed, and Zn92–O106, Zn94–O105 and Zn102–O106 parted"}, {"state": "saddle 1", "is": "a saddle", "energy_eV": -3.29, "lengths_Å": {"H109–Cl116": 3.12, "Al115–O106": 1.74, "O103–H109": 0.96, "Al115–Cl116": 2.13}, "angles_deg": {"O103–H109–Cl116": 139, "Al115–Cl116–H109": 92, "Cl116–Al115–O106": 111}, "imaginary_wavenumber_per_cm": 23, "stiff_vibrations_per_cm": [2970, 3793], "bonded_neighbours_Å": {"O103": "H109 0.96, Zn97 2.04, Zn92 2.13, Zn95 2.23", "O106": "H112 1.00, Al115 1.74, Zn94 1.98", "H109": "O103 0.96", "Al115": "O106 1.74, Cl117 2.12, Cl116 2.13, Cl118 2.23", "Cl116": "Al115 2.13"}, "bader_charges_e": {"O103": -1.25, "O106": -1.48, "H109": 0.58, "Al115": 2.51, "Cl116": -0.84}, "gap_eV": {"r²SCAN+rVV10": 1.64, "HSE06-D3(BJ)": 2.95}, "dipole_e_Å": -0.96, "other_bonds_since_the_reactants": "Zn92–Cl118 formed, and Zn92–O106, Zn94–O105 and Zn102–O106 parted"}, {"state": "intermediate 1", "is": "a minimum", "energy_eV": -3.66, "lengths_Å": {"H109–Cl116": 3.19, "Al115–O106": 1.72, "O103–H109": 0.96, "Al115–Cl116": 2.22}, "other_bonds_since_the_reactants": "Zn92–Cl118 and Zn102–Cl116 formed, and Zn92–O106, Zn94–O105 and Zn102–O106 parted"}, {"state": "saddle 2", "is": "a saddle", "energy_eV": -2.74, "lengths_Å": {"H109–Cl116": 2.52, "Al115–O106": 1.76, "O103–H109": 0.96, "Al115–Cl116": 2.32}, "angles_deg": {"O103–H109–Cl116": 119, "Al115–Cl116–H109": 74, "Cl116–Al115–O106": 95}, "imaginary_wavenumber_per_cm": 203, "stiff_vibrations_per_cm": [3185, 3790], "bonded_neighbours_Å": {"O103": "H109 0.96, Zn92 1.97", "O106": "H112 0.99, Al115 1.76, Zn94 2.02", "H109": "O103 0.96", "Al115": "O106 1.76, Cl117 2.10, Cl118 2.23, Cl116 2.32", "Cl116": "Al115 2.32, Zn102 2.40"}, "bader_charges_e": {"O103": -1.25, "O106": -1.46, "H109": 0.54, "Al115": 2.5, "Cl116": -0.78}, "gap_eV": {"r²SCAN+rVV10": 1.65, "HSE06-D3(BJ)": 2.96}, "dipole_e_Å": -0.9, "other_bonds_since_the_reactants": "Zn98–Cl118 and Zn102–Cl116 formed, and Zn92–O106, Zn94–O105, Zn97–O103 and Zn102–O106 parted"}, {"state": "intermediate 2", "is": "a minimum", "energy_eV": -4.28, "lengths_Å": {"H109–Cl116": 2.22, "Al115–O106": 1.75, "O103–H109": 0.97, "Al115–Cl116": 3.49}, "other_bonds_since_the_reactants": "Zn98–Cl118, Zn102–Cl116 and O103–Al115 formed, and Zn92–O106, Zn94–O105, Zn95–O103, Zn97–O103 and Zn102–O106 parted"}, {"state": "intermediate 3", "is": "a minimum", "energy_eV": -4.43, "lengths_Å": {"H109–Cl116": 2.09, "Al115–O106": 1.74, "O103–H109": 0.98, "Al115–Cl116": 4.21}, "stiff_vibrations_per_cm": [3220, 3499], "bonded_neighbours_Å": {"O103": "H109 0.98, Al115 1.76, Zn92 2.00", "O106": "H112 0.99, Al115 1.74, Zn94 1.98", "H109": "O103 0.98", "Al115": "O106 1.74, O103 1.76, Cl117 2.10, Cl118 2.18", "Cl116": "Zn97 2.40"}, "bader_charges_e": {"O103": -1.44, "O106": -1.47, "H109": 0.61, "Al115": 2.54, "Cl116": -0.68}, "gap_eV": {"r²SCAN+rVV10": 1.65, "HSE06-D3(BJ)": 2.96}, "dipole_e_Å": -1.0, "other_bonds_since_the_reactants": "Zn97–Cl116, Zn98–Cl118 and O103–Al115 formed, and Zn92–O106, Zn94–O105, Zn95–O103, Zn97–O103 and Zn102–O106 parted"}, {"state": "saddle 3", "is": "a saddle", "energy_eV": -2.19, "lengths_Å": {"H109–Cl116": 1.3, "Al115–O106": 1.8, "O103–H109": 2.35, "Al115–Cl116": 3.66}, "angles_deg": {"O103–H109–Cl116": 131, "Al115–Cl116–H109": 32, "Cl116–Al115–O106": 83}, "imaginary_wavenumber_per_cm": 279, "stiff_vibrations_per_cm": [2701, 3810], "bonded_neighbours_Å": {"O103": "Al115 1.72, Zn92 2.06, Zn97 2.08", "O106": "H112 0.96, Al115 1.80, Zn94 2.10", "H109": "Cl116 1.30", "Al115": "O103 1.72, O106 1.80, Cl117 2.13, Cl118 2.21", "Cl116": "H109 1.30"}, "bader_charges_e": {"O103": -1.5, "O106": -1.41, "H109": 0.34, "Al115": 2.52, "Cl116": -0.36}, "gap_eV": {"r²SCAN+rVV10": 1.65, "HSE06-D3(BJ)": 2.96}, "dipole_e_Å": -0.71, "other_bonds_since_the_reactants": "O103–Al115 formed, and Zn92–O106, Zn95–O103 and Zn102–O106 parted"}, {"state": "intermediate 4", "is": "a minimum", "energy_eV": -2.3, "lengths_Å": {"H109–Cl116": 1.33, "Al115–O106": 1.8, "O103–H109": 3.21, "Al115–Cl116": 3.58}, "other_bonds_since_the_reactants": "O103–Al115 formed, and Zn92–O106, Zn95–O103 and Zn102–O106 parted"}, {"state": "saddle 4", "is": "a saddle", "energy_eV": -2.29, "lengths_Å": {"H109–Cl116": 1.33, "Al115–O106": 1.8, "O103–H109": 3.3, "Al115–Cl116": 3.62}, "angles_deg": {"O103–H109–Cl116": 102, "Al115–Cl116–H109": 42, "Cl116–Al115–O106": 71}, "imaginary_wavenumber_per_cm": 21, "stiff_vibrations_per_cm": [2339, 3819], "bonded_neighbours_Å": {"O103": "Al115 1.71, Zn97 2.03, Zn92 2.08", "O106": "H112 0.96, Al115 1.80, Zn94 2.23", "H109": "Cl116 1.33", "Al115": "O103 1.71, O106 1.80, Cl117 2.16, Cl118 2.20", "Cl116": "H109 1.33"}, "bader_charges_e": {"O103": -1.49, "O106": -1.41, "H109": 0.36, "Al115": 2.52, "Cl116": -0.43}, "gap_eV": {"r²SCAN+rVV10": 1.64, "HSE06-D3(BJ)": 2.95}, "dipole_e_Å": -0.58, "other_bonds_since_the_reactants": "O103–Al115 formed, and Zn92–O106, Zn95–O103 and Zn102–O106 parted"}, {"state": "intermediate 5", "is": "a minimum", "energy_eV": -2.67, "lengths_Å": {"H109–Cl116": 1.33, "Al115–O106": 1.78, "O103–H109": 4.26, "Al115–Cl116": 4.1}, "other_bonds_since_the_reactants": "O103–Al115 formed, and Zn92–O106, Zn94–O106 and Zn95–O103 parted"}, {"state": "the path's end", "is": "a minimum", "energy_eV": -2.67, "lengths_Å": {"H109–Cl116": 1.32, "Al115–O106": 1.78, "O103–H109": 4.22, "Al115–Cl116": 4.55}, "stiff_vibrations_per_cm": [2439, 3409], "bonded_neighbours_Å": {"O103": "Al115 1.72, Zn97 1.97, Zn92 2.09", "O106": "H112 0.98, Al115 1.78, Zn102 2.02", "H109": "Cl116 1.32", "Al115": "O103 1.72, O106 1.78, Cl117 2.15, Cl118 2.20", "Cl116": "H109 1.32"}, "bader_charges_e": {"O103": -1.48, "O106": -1.44, "H109": 0.37, "Al115": 2.53, "Cl116": -0.41}, "gap_eV": {"r²SCAN+rVV10": 1.62, "HSE06-D3(BJ)": 2.93}, "dipole_e_Å": -0.93, "other_bonds_since_the_reactants": "O103–Al115 formed, and Zn91–O105, Zn92–O106, Zn94–O106 and Zn95–O103 parted"}, {"state": "the surface after the step", "is": "a minimum", "lengths_Å": {"Al115–O106": 1.79}, "stiff_vibrations_per_cm": [3495], "bonded_neighbours_Å": {"O103": "Al115 1.72, Zn97 1.96, Zn92 2.11", "O106": "H112 0.98, Al115 1.79, Zn102 2.02", "Al115": "O103 1.72, O106 1.79, Cl117 2.12, Cl118 2.23"}, "bader_charges_e": {"O103": -1.48, "O106": -1.44, "Al115": 2.52}, "gap_eV": {"r²SCAN+rVV10": 1.62, "HSE06-D3(BJ)": 2.93}, "band_edges_from_the_vacuum_eV": {"r²SCAN+rVV10": {"highest_filled": -6.33, "lowest_empty": -4.71}, "HSE06-D3(BJ)": {"highest_filled": -7.18, "lowest_empty": -4.25}}, "dipole_e_Å": -0.9, "other_bonds_since_the_reactants": "O103–Al115 formed, and Zn91–O105, Zn92–O106, Zn94–O106 and Zn95–O103 parted"}, {"state": "the leaving gas", "is": "a molecule of HCl", "lengths_Å": {"H109–Cl116": 1.28}, "stiff_vibrations_per_cm": [2970], "bonded_neighbours_Å": {"H109": "Cl116 1.28", "Cl116": "H109 1.28"}, "bader_charges_e": {"H109": 0.29, "Cl116": -0.29}, "homo_lumo_gap_eV": {"r²SCAN+rVV10": 7.77, "HSE06-D3(BJ)": 8.29}}]}, "structures": {"about": "Positions in Å of the reacting groups and the atoms that hold them, with the vacuum along +z. The slab is periodic in its plane, so two bonded atoms may be printed a cell apart. The minima and saddles are r²SCAN+rVV10's.", "the path's start": "Zn92 0.82 8.18 15.53; Zn94 0.90 4.85 15.37; Zn95 0.68 11.30 15.59; Zn97 -1.85 9.60 15.37; Zn98 3.71 6.44 15.38; Zn102 -1.99 6.36 14.99; O103 -0.28 9.61 16.67; O106 0.59 5.09 17.32; H109 -0.31 9.53 17.63; H112 0.08 4.23 17.43; Al115 1.55 5.80 18.58; Cl116 0.45 6.16 20.34; Cl117 3.35 4.67 18.88; Cl118 2.23 7.74 17.74", "saddle 1": "Zn92 0.82 8.19 15.51; Zn94 0.91 4.85 15.35; Zn95 0.67 11.30 15.60; Zn97 -1.85 9.59 15.38; Zn98 3.70 6.45 15.39; Zn102 -1.99 6.36 15.00; O103 -0.27 9.60 16.68; O106 0.71 5.05 17.32; H109 -0.32 9.43 17.63; H112 0.17 4.22 17.44; Al115 1.27 6.08 18.60; Cl116 -0.36 7.00 19.59; Cl117 2.72 5.09 19.80; Cl118 2.37 7.75 17.62", "saddle 2": "Zn92 0.85 8.19 15.42; Zn94 0.92 4.82 15.40; Zn95 0.74 11.25 15.63; Zn97 -1.98 9.56 14.99; Zn98 3.70 6.42 15.48; Zn102 -1.93 6.39 15.29; O103 0.29 9.19 17.01; O106 0.85 5.08 17.40; H109 -0.62 9.12 17.30; H112 0.22 4.32 17.53; Al115 0.63 6.64 18.17; Cl116 -1.62 6.82 17.63; Cl117 0.48 6.81 20.26; Cl118 2.66 7.45 17.69", "saddle 3": "Zn92 0.77 8.15 15.26; Zn94 0.78 4.83 15.60; Zn95 0.77 11.40 15.43; Zn97 -1.78 9.44 15.49; Zn98 3.69 6.42 15.39; Zn102 -2.03 6.37 15.02; O103 -0.37 8.78 16.87; O106 0.23 5.96 17.29; H109 -2.19 8.15 18.21; H112 -0.23 5.32 17.85; Al115 0.38 7.64 17.92; Cl116 -3.27 7.49 17.91; Cl117 -0.33 7.67 19.93; Cl118 2.56 8.01 17.80", "saddle 4": "Zn92 0.78 8.17 15.25; Zn94 0.73 4.81 15.60; Zn95 0.75 11.37 15.46; Zn97 -1.80 9.47 15.49; Zn98 3.67 6.41 15.39; Zn102 -2.00 6.38 15.11; O103 -0.33 8.99 16.81; O106 -0.11 6.14 17.18; H109 -2.35 7.44 18.90; H112 -0.57 5.51 17.74; Al115 0.20 7.77 17.88; Cl116 -3.34 7.06 18.09; Cl117 -0.60 7.80 19.89; Cl118 2.40 7.92 17.92", "the path's end": "Zn92 0.76 8.15 15.47; Zn94 0.73 4.74 15.48; Zn95 0.75 11.38 15.48; Zn97 -1.80 9.51 15.41; Zn98 3.66 6.42 15.40; Zn102 -1.99 6.45 15.27; O103 -0.50 9.12 16.83; O106 -1.53 6.48 17.24; H109 -3.58 8.21 19.56; H112 -1.21 5.56 17.40; Al115 -0.63 7.83 17.96; Cl116 -4.90 8.18 19.50; Cl117 -1.50 8.35 19.86; Cl118 1.43 7.08 18.15"}, "notes_on_the_results": {"doubts": ["The barrier counts from a well 0.66 eV below the whole adsorbed gas, in which a ligand has passed to the surface (Zn97–Cl116 formed). It isn't that of a direct exchange."]}, "run_times": ["search for the step's paths with the learned potential PET-MAD and D3(BJ) (118 atoms): 4,456 s on 16 vCPUs (AMD EPYC).", "first guesses at the step's saddles with the learned potential PET-MAD and D3(BJ) (118 atoms): 415 s on 16 vCPUs (AMD EPYC).", "searches for saddles and their ends with a learned potential, and not DFT, 3 runs (118 atoms): 32 to 193 s each on one shared H100.", "turning groups about their bonds, with no energies: 2 s on 4 vCPUs (AMD EPYC).", "relaxations with a learned potential, and not DFT, 2 runs (116 to 118 atoms): 35 to 38 s each on one shared H100.", "checks of the proposed structures with the learned potential PET-MAD and D3(BJ), 2 runs (118 atoms): 38 to 2,030 s each on 8 vCPUs (AMD EPYC).", "r²SCAN+rVV10 relaxation in our DFT code, with the learned potential PET-MAD choosing the steps, 11 runs (114 to 118 atoms): 33 to 216 s each on 16 vCPUs (AMD EPYC, Intel Xeon).", "r²SCAN+rVV10 single point in our DFT code, with a search for lower electronic states, 22 runs (114 to 118 atoms): 41 to 232 s each on 16 vCPUs (AMD EPYC, Intel Xeon).", "r²SCAN+rVV10 relaxation of a molecule in our DFT code, with the learned potential PET-MAD choosing the steps, 2 runs (2 to 4 atoms): 12 to 16 s each on 8 vCPUs (AMD EPYC).", "r²SCAN+rVV10 single point of a molecule in our DFT code, with a search for lower electronic states, 2 runs (2 to 4 atoms): 12 to 17 s each on 8 vCPUs (AMD EPYC).", "r²SCAN+rVV10 search for saddles and their ends in our DFT code, with the learned potential PET-MAD choosing the steps (118 atoms): 5,136 s on 16 vCPUs (AMD EPYC).", "search for the lowest product with the learned potential PET-MAD and D3(BJ) (118 atoms): 502 s on 16 vCPUs (AMD EPYC).", "rev-vdW-DF2 single point in our DFT code, with a search for lower electronic states, 2 runs (114 to 116 atoms): 30 to 48 s each on 16 vCPUs (AMD EPYC).", "RPBE single point in our DFT code, with a search for lower electronic states, 2 runs (114 to 116 atoms): 23 to 33 s each on 16 vCPUs (AMD EPYC).", "HSE06-D3(BJ) single point in our DFT code, with a search for lower electronic states (116 atoms): 579 s on 16 vCPUs (Intel Xeon).", "ωB97M-V single point in our DFT code, with a search for lower electronic states (116 atoms): 565 s on 16 vCPUs (AMD EPYC).", "rev-vdW-DF2 single point of a molecule in our DFT code, with a search for lower electronic states, 2 runs (2 to 4 atoms): 12 to 15 s each on 8 vCPUs (AMD EPYC).", "RPBE single point of a molecule in our DFT code, with a search for lower electronic states, 2 runs (2 to 4 atoms): 5 to 9 s each on 8 vCPUs (AMD EPYC).", "HSE06-D3(BJ) single point of a molecule in our DFT code, with a search for lower electronic states, 2 runs (2 to 4 atoms): 10 to 15 s each on 8 vCPUs (AMD EPYC).", "ωB97M-V single point of a molecule in our DFT code, with a search for lower electronic states, 2 runs (2 to 4 atoms): 25 to 33 s each on 8 vCPUs (AMD EPYC).", "HSE06-D3(BJ) single point in our DFT code, with a search for lower electronic states (114 atoms): 16 s on one H200.", "ωB97M-V single point in our DFT code, with a search for lower electronic states (114 atoms): 21 s on one H200.", "rev-vdW-DF2 single points on 8 structures in our DFT code, with a search for lower electronic states (118 atoms): 442 s on 16 vCPUs (Intel Xeon).", "RPBE single points on 8 structures in our DFT code, with a search for lower electronic states (118 atoms): 645 s on 16 vCPUs (Intel Xeon Platinum 8259CL).", "HSE06-D3(BJ) single points on 8 structures in our DFT code, with a search for lower electronic states (118 atoms): 1,353 s on 16 vCPUs (AMD EPYC).", "ωB97M-V single points on 8 structures in our DFT code, with a search for lower electronic states (118 atoms): 3,852 s on 16 vCPUs (AMD EPYC).", "r²SCAN+rVV10 force constants by finite differences in our DFT code, 9 runs (114 to 118 atoms): 453 to 1,321 s each on 16 vCPUs (AMD EPYC, Intel Xeon, Intel Xeon 6975P-C).", "r²SCAN+rVV10 force constants by finite differences in our DFT code, 2 runs (2 to 4 atoms): 22 to 61 s each on 8 vCPUs (AMD EPYC)."]}